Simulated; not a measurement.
{"material": "amorphous SiO₂/largely crystalline HfO₂ with an oxide layer of 50% Al and 50% Ra", "family": "dipole layers between amorphous silica and largely crystalline hafnia", "design": {"dopant": "Ra", "codopant": "Al", "share": 50}, "added_cations_1e14_per_cm2": {"Al": 3.63, "Ra": 3.63}, "method": "Learned potentials made this structure. NEP89 quenched the two films, and PET-MAD relaxed them, and then, with every mass set to 25 u, melted the middle of the stack at 5000 K, held it at 3200 K for 4.5 ps, cooled it to 1400 K in 9 ps and then to 100 K, and relaxed it. r²SCAN at 500 eV (PAW, Γ point, dipole correction) then relaxed it for up to 12 steps, towards 0.12 eV/Å. Atoms tagged 0 stayed where the potentials put them, and those tagged 2 moved as one body. The undoped stacks' and crystalline oxides' values were calculated beforehand in the DFT code, with the same PAW files. A threshold shift is the vacuum step of a blank, which is the same stack with a layer of HfO₂, less this stack's.", "check_against_measurements": "This method missed its check: for six elements, differences between mean shifts were 0.32 V off, where 0.25 was allowed and predicting no change gives 0.44. That supports a large change's direction, and not its size. The other quantities are unchecked. Measured with Al alone, in other stacks: +40 mV for each 10¹⁴/cm² (Suarez-Segovia et al., IEEE Electron Device Letters), and +0.12 V for 0.56 nm of its oxide (Zheng et al., IEEE Transactions on Electron Devices, 2022). No measured shift was compared for Ra.", "limits": "There is no silicon channel, gate metal or fixed charge, and the layer was put at the interface by hand. The potentials have no explicit long-range electrostatics. PET-MAD's energies favour large dipoles more than r²SCAN's do, so it probably exaggerates differences between layers. The slab's free faces can set its gap. The melt's height is fixed by an assumed volume for each oxide, which the added thickness mostly repeats.", "note": "This is one small glass. Its step scatters from glass to glass by 0.6 to 1.2 V, depending on the layer, so only the mean of many is a prediction. A state's shares are as the DFT code divides it among the atoms, and another division would give other shares.", "zero_of_the_shifts": "The blank only adds HfO₂ to HfO₂, which should shift nothing, yet its vacuum step lies 0.26 ± 0.05 V from that of the stack with no layer, for an unknown cause. So the zero of these shifts is unsure by about that much, and those from the blank were mostly more negative than the measured ones.", "threshold_shift_of_all_cells_V": {"mean": -0.494, "standard_error": 0.077, "cells": 127, "mean_from_the_stack_with_no_layer": -0.227}, "r2SCAN": {"vacuum_step_hafnia_less_silica_eV": -0.078, "slab_gap_eV": 4.042, "highest_filled_state_shares": {"O": 0.95, "Si": 0.0, "Hf": 0.05, "Ra": 0.0, "Al": 0.0}, "lowest_empty_state_shares": {"O": 0.62, "Si": 0.33, "Hf": 0.02, "Ra": 0.01, "Al": 0.03}, "threshold_shift_V": -1.54, "largest_force_left_eV_per_angstrom": 0.118, "dopants": {"Al": {"effective_coordination_number": 3.82, "oxygen_bond_angstrom": 1.784, "share_of_its_oxygens_on_Si": 0.6, "share_of_its_oxygens_on_Hf": 0.4}, "Ra": {"effective_coordination_number": 6.95, "oxygen_bond_angstrom": 2.85, "share_of_its_oxygens_on_Si": 0.39, "share_of_its_oxygens_on_Hf": 0.7}}, "Si_O_Si_bridges": 42, "oxygens_on_one_Si": 12, "O_O_bonds": 0}, "structure_from_the_learned_potentials": {"cell_angstrom": [10.5, 10.5, 30.0], "elements": "O O O O O O Si Si O Si Si O Si Si O O O Si O O O O O Si O Si O O O O O O Si O O Si Si Si O Si O O O O Si O O O Si O O Si Si Si O Si O O O Si O Si O O O Si O O O Si O O O Hf O Hf O O Hf O O O O O Hf Hf O O O O O O Hf O Hf O O O O Hf O O O O O O Hf Hf Hf Hf O O Hf O O O Hf Hf O O O Hf O O O Hf Hf Hf O Hf O O O Hf Hf O O Hf O O O O O Hf O Ra Al Ra O Ra O Al O O Ra Al O O Al O O O", "tags": "010010110101110000001111100001100101110110010101000011100010001111111111211221122212122212112112111122211112121122222122212122222121121112112111111111111111111111", "positions_angstrom": [[6.141, 8.973, 7.741], [0.277, 2.205, 12.71], [9.391, 1.949, 9.5], [10.166, 5.298, 6.694], [0.719, 7.759, 10.356], [6.963, 2.756, 8.853], [8.344, 3.198, 9.598], [2.364, 10.013, 13.022], [1.742, 6.793, 5.922], [4.288, 8.665, 10.931], [8.683, 5.002, 7.301], [9.002, 0.536, 11.594], [8.016, 5.324, 11.443], [4.719, 1.696, 12.802], [5.403, 3.307, 6.895], [3.148, 7.397, 8.099], [1.824, 9.548, 8.424], [3.17, 6.574, 6.695], [3.683, 3.306, 8.873], [4.172, 9.455, 9.49], [5.65, 8.764, 11.967], [7.669, 5.902, 12.932], [0.398, 7.176, 12.838], [3.696, 3.165, 10.494], [4.284, 7.092, 10.599], [0.199, 6.823, 6.445], [8.494, 9.266, 7.017], [4.538, 7.1, 5.966], [6.724, 8.22, 5.445], [4.6, 2.005, 11.187], [2.638, 3.36, 13.511], [7.877, 6.436, 7.079], [0.592, 8.653, 9.011], [2.17, 2.981, 10.962], [10.077, 9.801, 9.494], [9.046, 0.41, 9.988], [10.079, 7.329, 11.425], [5.821, 9.575, 13.546], [7.638, 0.006, 9.255], [1.073, 5.816, 13.476], [5.954, 0.638, 13.124], [3.407, 5.007, 6.946], [8.854, 4.558, 8.874], [0.755, 4.691, 12.359], [5.357, 8.448, 6.384], [2.632, 5.947, 13.772], [4.016, 9.436, 6.726], [8.107, 5.687, 15.667], [8.147, 7.855, 6.235], [7.968, 3.675, 6.615], [6.979, 1.038, 6.907], [7.304, 10.127, 7.728], [9.406, 4.677, 15.464], [5.167, 5.795, 10.313], [4.797, 9.436, 14.758], [4.506, 4.257, 7.862], [0.11, 7.644, 7.847], [5.345, 5.358, 8.775], [9.408, 5.929, 10.938], [3.329, 9.028, 8.174], [9.567, 7.525, 5.467], [6.842, 2.643, 7.243], [7.933, 3.745, 11.106], [8.759, 8.227, 11.711], [0.887, 10.267, 12.418], [10.099, 0.734, 12.799], [4.378, 4.59, 11.133], [3.364, 0.824, 13.168], [6.695, 6.188, 10.793], [1.456, 3.236, 12.415], [2.148, 9.336, 14.47], [3.104, 9.074, 11.912], [10.364, 3.605, 24.553], [3.613, 9.267, 19.15], [7.106, 9.333, 17.074], [10.362, 10.296, 23.028], [5.112, 9.177, 22.74], [6.876, 5.561, 20.813], [4.929, 6.405, 20.362], [5.112, 6.455, 22.541], [5.113, 3.926, 22.731], [6.86, 3.606, 24.55], [3.225, 2.428, 20.138], [8.612, 9.181, 22.735], [5.065, 1.552, 20.397], [6.862, 5.044, 23.021], [10.364, 6.412, 24.493], [10.36, 1.162, 24.504], [6.87, 2.784, 20.824], [1.611, 9.176, 22.736], [8.638, 5.276, 18.853], [3.406, 5.184, 20.93], [1.611, 7.703, 24.124], [3.422, 10.478, 20.906], [10.277, 3.808, 18.761], [8.613, 3.931, 22.739], [8.604, 0.247, 18.925], [5.475, 8.147, 19.454], [10.384, 2.558, 20.506], [6.865, 9.581, 18.99], [5.12, 1.205, 22.543], [8.612, 6.458, 22.538], [3.359, 8.852, 24.555], [6.852, 0.163, 20.856], [6.31, 3.516, 16.253], [1.714, 10.211, 19.023], [6.772, 4.33, 14.621], [1.612, 2.457, 24.129], [8.816, 6.485, 20.395], [5.111, 7.705, 24.127], [5.156, 3.097, 13.54], [8.693, 3.567, 14.482], [10.364, 5.042, 23.021], [3.363, 6.409, 24.497], [1.616, 6.453, 22.539], [10.36, 8.853, 24.552], [3.362, 10.29, 23.026], [10.124, 9.355, 19.203], [6.861, 6.412, 24.496], [6.862, 8.854, 24.553], [8.613, 1.21, 22.544], [1.603, 1.375, 20.396], [1.614, 3.924, 22.735], [8.33, 8.252, 19.583], [3.363, 3.603, 24.552], [3.363, 5.042, 23.022], [8.611, 7.708, 24.123], [5.114, 2.458, 24.126], [3.365, 1.161, 24.496], [8.543, 1.572, 20.479], [1.608, 1.204, 22.546], [3.1, 7.516, 19.982], [5.082, 0.161, 18.858], [6.862, 10.296, 23.028], [6.86, 4.044, 19.208], [10.327, 10.472, 20.869], [0.211, 7.533, 19.846], [8.612, 2.458, 24.13], [10.345, 5.202, 20.905], [8.416, 2.768, 18.746], [6.866, 1.163, 24.504], [0.98, 2.072, 18.28], [5.336, 5.412, 18.694], [1.654, 6.112, 20.338], [2.686, 0.75, 16.418], [3.512, 3.358, 17.327], [3.318, 9.743, 15.742], [7.934, 1.356, 16.31], [10.025, 3.935, 16.748], [5.783, 7.182, 16.491], [1.475, 4.922, 18.773], [7.256, 7.646, 12.396], [7.095, 8.628, 13.883], [5.49, 2.682, 18.748], [9.768, 8.468, 15.093], [3.859, 4.651, 13.583], [0.149, 5.554, 14.805], [0.006, 9.871, 17.223], [1.304, 0.557, 17.441], [9.471, 0.372, 14.212], [5.159, 5.535, 14.364], [3.555, 8.769, 17.184]]}, "structure_after_r2SCAN": {"cell_angstrom": [10.5, 10.5, 30.0], "elements": "O O O O O O Si Si O Si Si O Si Si O O O Si O O O O O Si O Si O O O O O O Si O O Si Si Si O Si O O O O Si O O O Si O O Si Si Si O Si O O O Si O Si O O O Si O O O Si O O O Hf O Hf O O Hf O O O O O Hf Hf O O O O O O Hf O Hf O O O O Hf O O O O O O Hf Hf Hf Hf O O Hf O O O Hf Hf O O O Hf O O O Hf Hf Hf O Hf O O O Hf Hf O O Hf O O O O O Hf O Ra Al Ra O Ra O Al O O Ra Al O O Al O O O", "tags": "010010110101110000001111100001100101110110010101000011100010001111111111211221122212122212112112111122211112121122222122212122222121121112112111111111111111111111", "positions_angstrom": [[6.141, 8.973, 7.741], [0.319, 2.192, 12.682], [9.391, 1.949, 9.5], [10.166, 5.298, 6.694], [0.767, 7.755, 10.336], [6.963, 2.756, 8.853], [8.347, 3.196, 9.609], [2.397, 10.004, 13.005], [1.742, 6.793, 5.922], [4.328, 8.657, 10.928], [8.683, 5.002, 7.301], [9.031, 0.538, 11.595], [8.066, 5.346, 11.418], [4.728, 1.69, 12.754], [5.403, 3.307, 6.895], [3.148, 7.397, 8.099], [1.824, 9.548, 8.424], [3.17, 6.574, 6.695], [3.683, 3.306, 8.873], [4.172, 9.455, 9.49], [5.717, 8.761, 11.907], [7.723, 5.966, 12.884], [0.419, 7.21, 12.829], [3.681, 3.184, 10.492], [4.324, 7.091, 10.574], [0.199, 6.823, 6.445], [8.494, 9.266, 7.017], [4.538, 7.1, 5.966], [6.724, 8.22, 5.445], [4.569, 1.996, 11.138], [2.689, 3.374, 13.445], [7.877, 6.436, 7.079], [0.592, 8.653, 9.011], [2.144, 3.058, 10.924], [10.077, 9.801, 9.494], [9.049, 0.408, 10.0], [10.125, 7.338, 11.414], [5.881, 9.587, 13.481], [7.638, 0.006, 9.255], [1.108, 5.855, 13.457], [5.971, 0.638, 13.025], [3.407, 5.007, 6.946], [8.854, 4.558, 8.874], [0.724, 4.697, 12.395], [5.357, 8.448, 6.384], [2.688, 5.964, 13.647], [4.016, 9.436, 6.726], [8.171, 5.69, 15.632], [8.147, 7.855, 6.235], [7.968, 3.675, 6.615], [6.979, 1.038, 6.907], [7.304, 10.127, 7.728], [9.474, 4.705, 15.412], [5.201, 5.788, 10.317], [4.847, 9.403, 14.667], [4.506, 4.257, 7.862], [0.11, 7.644, 7.847], [5.345, 5.358, 8.775], [9.466, 5.933, 10.907], [3.329, 9.028, 8.174], [9.567, 7.525, 5.467], [6.842, 2.643, 7.243], [7.966, 3.756, 11.11], [8.808, 8.251, 11.616], [0.957, 10.273, 12.326], [10.172, 0.705, 12.774], [4.4, 4.591, 11.128], [3.382, 0.828, 13.137], [6.739, 6.158, 10.735], [1.461, 3.262, 12.405], [2.188, 9.338, 14.45], [3.162, 9.049, 11.921], [10.62, 3.631, 24.473], [3.847, 9.284, 19.063], [7.43, 9.271, 16.995], [10.618, 10.321, 22.948], [5.369, 9.203, 22.66], [7.127, 5.581, 20.742], [5.179, 6.425, 20.271], [5.368, 6.481, 22.461], [5.369, 3.951, 22.651], [7.116, 3.632, 24.47], [3.477, 2.432, 20.065], [8.868, 9.206, 22.655], [5.326, 1.54, 20.312], [7.118, 5.07, 22.941], [10.621, 6.437, 24.413], [10.616, 1.188, 24.424], [7.124, 2.806, 20.79], [1.867, 9.201, 22.656], [8.891, 5.312, 18.786], [3.646, 5.213, 20.851], [1.868, 7.729, 24.045], [3.679, 10.485, 20.829], [10.513, 3.84, 18.681], [8.869, 3.956, 22.659], [8.83, 0.272, 18.864], [5.709, 8.141, 19.322], [10.635, 2.591, 20.435], [7.114, 9.57, 18.885], [5.376, 1.23, 22.464], [8.868, 6.483, 22.458], [3.615, 8.877, 24.475], [7.095, 0.172, 20.782], [6.432, 3.453, 16.165], [1.958, 10.263, 18.96], [6.83, 4.278, 14.554], [1.868, 2.482, 24.049], [9.076, 6.514, 20.318], [5.368, 7.73, 24.048], [5.194, 3.095, 13.454], [8.792, 3.619, 14.388], [10.62, 5.068, 22.942], [3.619, 6.434, 24.417], [1.873, 6.478, 22.459], [10.617, 8.878, 24.472], [3.618, 10.315, 22.947], [10.362, 9.396, 19.143], [7.118, 6.438, 24.416], [7.119, 8.879, 24.473], [8.869, 1.236, 22.464], [1.847, 1.409, 20.323], [1.87, 3.949, 22.655], [8.584, 8.292, 19.562], [3.62, 3.628, 24.472], [3.619, 5.067, 22.942], [8.868, 7.733, 24.043], [5.37, 2.484, 24.046], [3.621, 1.186, 24.416], [8.783, 1.592, 20.41], [1.864, 1.229, 22.466], [3.351, 7.53, 19.9], [5.331, 0.148, 18.766], [7.119, 10.321, 22.948], [7.099, 4.054, 19.158], [10.584, 10.499, 20.802], [0.452, 7.553, 19.749], [8.869, 2.483, 24.05], [10.604, 5.229, 20.83], [8.666, 2.801, 18.718], [7.123, 1.189, 24.424], [1.209, 2.114, 18.198], [5.566, 5.401, 18.626], [1.902, 6.142, 20.245], [2.892, 0.771, 16.343], [3.744, 3.398, 17.364], [3.406, 9.734, 15.678], [8.37, 1.437, 16.322], [10.106, 3.923, 16.672], [5.846, 7.2, 16.423], [1.685, 4.987, 18.658], [7.338, 7.695, 12.362], [7.173, 8.675, 13.819], [5.773, 2.666, 18.713], [9.692, 8.406, 15.231], [3.914, 4.661, 13.517], [0.231, 5.624, 14.821], [0.223, 9.927, 17.18], [1.535, 0.59, 17.382], [9.583, 0.321, 14.182], [5.218, 5.499, 14.33], [3.659, 8.766, 17.124]]}, "run_times": ["melt and quench of 2 cells with the learned potential PET-MAD, 64 runs (162 atoms): 1,942 to 4,843 s each on 4 vCPUs (AMD EPYC, Intel Xeon).", "r²SCAN relaxation, 128 runs (162 atoms): 213 to 3,487 s each on 16 vCPUs (AMD EPYC, Intel Xeon).", "HSE06 single point, 4 runs (162 atoms): 489 to 642 s each on 16 vCPUs (AMD EPYC)."]}